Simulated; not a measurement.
{"formula": "NaPbLaCl6", "space_group": "P-31c", "property": "orbital make-up of the electronic states", "method": {"name": "r²SCAN+rVV10, with Löwdin's projections of the states", "program": "our DFT code", "known_error": "In our tests on 61 crystals, our DFT code and VASP agreed within 0.05 eV on a centre and 1 point on a share nine times in ten, but another choice of orbitals often changes a share by 10 to 60% of itself, and typically moves a centre by 0.1 eV, or by 0.3 for an early metal's d and 0.7 for a metal's p."}, "notes": ["Our DFT code projects the states on free atoms' orbitals, made orthogonal by Löwdin's method, and our own script averages over energy, so counts and shares are approximate.", "A shell's centre is the mean energy of the middle 80% of its filled states, over all its element's atoms, and its marks are the means around their 10% and 90% points. Its count includes its share of the bonds, so a formally empty shell has one too.", "Energies are from the valence-band top, and states are counted down to −12 eV, or −17 for Pb 6s, Pb 6p, La 5d and Cl 3p. A shell may have gaps between its marks, so its centre is a mean and needn't be a level. Weight in a distant band can pull a mark far out, and the centre too.", "The shares of the highest filled and the lowest empty state are means over any states that are degenerate with them. Those within 0.3 eV can differ, since a flatter band nearby can outweigh that state.", "The rest of the states lies in shells that aren't named, such as most elements' outer s, or in no orbital, as between the atoms. Most metals' empty p shells aren't projected on, so their neighbours' counts and shares take in part of that weight.", "The d shell of La is wide enough to take in part of the neighbours' states, so its weight in the filled states can be too high.", "The f shell of La is empty in the free atom, so its count is mixed in from other states, and its weight in the filled states depends much on the projection.", "r²SCAN puts the empty f levels of La too low, so their share of the lowest empty states can be too high.", "These states are calculated without spin–orbit coupling, which would split Pb 6p.", "The remaining notes are on the crystal's structure and ground state.", "Without spin–orbit coupling, the gap in r²SCAN+rVV10 of a halide of Tl or Pb is typically about 10% too narrow.", "With spin–orbit coupling a gap in r²SCAN+rVV10 is usually too narrow, so it needn't be nearer the real one than the gap without."], "structure": {"cell": {"a": 7.078, "c": 12.326}, "sites": [["Na", "2c", "1/3", "2/3", 0.25], ["Pb", "2b", 0, 0, 0], ["La", "2d", "2/3", "1/3", 0.25], ["Cl", "12i", -0.0034, 0.3427, 0.6263]], "relaxed_in": "r²SCAN+rVV10", "starting_structure": "a calculated one from the Alexandria database"}, "values": {"filled_shells": {"Pb 6s": {"electrons_per_atom": 2.0, "centre_eV": -5.76, "lower_mark_eV": -7.2, "upper_mark_eV": -0.4}, "Pb 6p": {"electrons_per_atom": 1.2, "centre_eV": null, "lower_mark_eV": null, "upper_mark_eV": -1.9}, "La 5d": {"electrons_per_atom": 1.5, "centre_eV": null, "lower_mark_eV": null, "upper_mark_eV": -1.3}, "La 4f": {"electrons_per_atom": 0.2, "centre_eV": -1.3, "lower_mark_eV": -2.2, "upper_mark_eV": -0.6}, "Cl 3p": {"electrons_per_atom": 5.5, "centre_eV": -1.63, "lower_mark_eV": -2.7, "upper_mark_eV": -0.8}}, "shares_within_0.3_eV_of_the_valence_band_top_percent": {"Cl 3p": 76, "Pb 6s": 19, "La 4f": 1, "La 5d": 1, "the rest": 2}, "shares_within_0.3_eV_of_the_conduction_band_bottom_percent": {"La 4f": 89, "Pb 6p": 5, "La 5d": 2, "Cl 3p": 1, "the rest": 2}, "shares_of_the_highest_filled_state_percent": {"Cl 3p": 77, "Pb 6s": 20, "La 4f": 1, "the rest": 1}, "shares_of_the_lowest_empty_state_percent": {"La 4f": 68, "Pb 6p": 23, "La 5d": 2, "Cl 3p": 1, "the rest": 6}}, "ground_state": {"method": "r²SCAN+rVV10", "program": "our DFT code", "energy_above_hull_meV_per_atom": 94, "magnetic_order": "none"}, "notes_on_the_results": {"notes": ["Part of Pb 6p lies far down, among the s bands, which pull its lower mark down to −13.8 eV, and can pull its centre too, which comes out at −4.27 eV, so neither is given as a value.", "Part of La 5d lies far down, among the s bands, which pull its lower mark down to −13.9 eV, and can pull its centre too, which comes out at −3.74 eV, so neither is given as a value.", "The remaining notes are on the crystal's structure and ground state.", "The crystal lies 94 meV per atom above another structure of this formula, one from our own calculations in space group P3."]}, "run_times": {"this_property": ["Our DFT code, r²SCAN+rVV10 single point with density of states (18 atoms, 48 k-points, 405-point k-mesh for the density of states): 41 s on 16 vCPUs (Intel Xeon)."]}}